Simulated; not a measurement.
{"material": "amorphous SiO₂/largely crystalline HfO₂ with an oxide layer of 75% La and 25% Zr", "family": "dipole layers between amorphous silica and largely crystalline hafnia", "design": {"dopant": "La", "codopant": "Zr", "share": 25}, "added_cations_1e14_per_cm2": {"La": 5.44, "Zr": 1.81}, "method": "Learned potentials made this structure. NEP89 quenched the two films, and PET-MAD relaxed them, and then, with every mass set to 25 u, melted the middle of the stack at 5000 K, held it at 3200 K for 4.5 ps, cooled it to 1400 K in 9 ps and then to 100 K, and relaxed it. r²SCAN at 500 eV (PAW, Γ point, dipole correction) then relaxed it for up to 12 steps, towards 0.12 eV/Å. Atoms tagged 0 stayed where the potentials put them, and those tagged 2 moved as one body. The undoped stacks' and crystalline oxides' values were calculated beforehand in the DFT code, with the same PAW files. A threshold shift is the vacuum step of a blank, which is the same stack with a layer of HfO₂, less this stack's.", "check_against_measurements": "This method missed its check: for six elements, differences between mean shifts were 0.32 V off, where 0.25 was allowed and predicting no change gives 0.44. That supports a large change's direction, and not its size. The other quantities are unchecked. No measured shift was compared for Zr.", "limits": "There is no silicon channel, gate metal or fixed charge, and the layer was put at the interface by hand. The potentials have no explicit long-range electrostatics. PET-MAD's energies favour large dipoles more than r²SCAN's do, so it probably exaggerates differences between layers. The slab's free faces can set its gap. The melt's height is fixed by an assumed volume for each oxide, which the added thickness mostly repeats.", "note": "This is one small glass. Its step scatters from glass to glass by 0.6 to 1.2 V, depending on the layer, so only the mean of many is a prediction. A state's shares are as the DFT code divides it among the atoms, and another division would give other shares.", "zero_of_the_shifts": "The blank only adds HfO₂ to HfO₂, which should shift nothing, yet its vacuum step lies 0.26 ± 0.05 V from that of the stack with no layer, for an unknown cause. So the zero of these shifts is unsure by about that much, and those from the blank were mostly more negative than the measured ones.", "threshold_shift_of_all_cells_V": {"mean": -0.582, "standard_error": 0.071, "cells": 128, "mean_from_the_stack_with_no_layer": -0.317}, "r2SCAN": {"vacuum_step_hafnia_less_silica_eV": -0.213, "slab_gap_eV": 3.828, "highest_filled_state_shares": {"Si": 0.0, "O": 0.81, "Hf": 0.01, "La": 0.18, "Zr": 0.0}, "lowest_empty_state_shares": {"Si": 0.0, "O": 0.42, "Hf": 0.27, "La": 0.02, "Zr": 0.29}, "threshold_shift_V": -1.879, "largest_force_left_eV_per_angstrom": 0.067, "dopants": {"La": {"effective_coordination_number": 4.51, "oxygen_bond_angstrom": 2.351, "share_of_its_oxygens_on_Si": 0.35, "share_of_its_oxygens_on_Hf": 0.6}, "Zr": {"effective_coordination_number": 6.66, "oxygen_bond_angstrom": 2.149, "share_of_its_oxygens_on_Si": 0.07, "share_of_its_oxygens_on_Hf": 1.0}}, "Si_O_Si_bridges": 44, "oxygens_on_one_Si": 8, "O_O_bonds": 0}, "structure_from_the_learned_potentials": {"cell_angstrom": [10.5, 10.5, 30.0], "elements": "Si O Si Si Si O O O O Si O O Si O O O O O Si O O Si O O Si Si O Si O Si O O O O Si O O Si O Si O O O Si Si O Si Si Si O Si O O O Si O O O O O O O O Si O O O O O Si O O O Hf Hf Hf Hf Hf Hf O Hf O Hf O O O O O Hf Hf O O O O Hf O O O Hf O O O O O Hf O O O O Hf Hf Hf Hf O O O O O O O O Hf O Hf O O O Hf O O O O Hf O O O O Hf O Hf O O Hf O La La O La La O O O O O O O O Zr O Zr La O O La O", "tags": "111101100011101111100011001001100010010001111001001111000110010000110111121221211111212122211222211112121211212212112211112112211122112222221222111111111111111111111", "positions_angstrom": [[9.191, 8.453, 12.044], [9.664, 10.002, 12.272], [6.285, 7.756, 12.034], [2.341, 7.394, 9.8], [8.864, 7.868, 6.624], [10.306, 2.078, 12.178], [1.432, 6.348, 10.661], [5.533, 2.681, 6.962], [7.373, 4.471, 6.322], [2.384, 2.802, 9.177], [5.138, 4.614, 15.942], [9.249, 3.804, 10.499], [5.484, 4.837, 12.012], [10.433, 10.126, 8.853], [4.69, 10.113, 10.67], [8.902, 1.096, 10.141], [9.05, 8.272, 10.443], [3.374, 1.788, 10.008], [7.892, 7.478, 9.655], [9.747, 3.645, 5.673], [7.304, 3.575, 8.766], [9.928, 2.061, 6.053], [1.664, 2.667, 17.156], [7.693, 8.279, 12.725], [4.35, 5.27, 9.082], [6.373, 3.944, 7.472], [2.7, 8.563, 10.858], [0.784, 9.171, 7.84], [3.167, 4.187, 8.962], [0.971, 6.272, 12.244], [0.519, 4.637, 12.334], [6.188, 0.344, 5.943], [8.029, 0.079, 7.788], [1.421, 7.861, 8.526], [0.056, 3.464, 11.323], [2.064, 2.247, 7.714], [4.922, 0.519, 8.296], [6.388, 2.114, 12.04], [10.311, 8.581, 6.704], [8.949, 4.845, 6.454], [3.718, 6.763, 9.161], [2.082, 6.586, 13.3], [1.894, 3.812, 20.637], [8.504, 4.52, 9.294], [4.79, 0.947, 9.834], [1.906, 10.106, 7.157], [2.13, 1.106, 6.581], [9.158, 0.957, 11.743], [5.07, 1.144, 6.796], [5.334, 5.141, 7.813], [3.752, 9.409, 11.785], [4.896, 8.448, 12.528], [5.976, 1.832, 10.462], [7.962, 5.893, 9.903], [7.746, 10.481, 6.183], [3.649, 1.097, 5.997], [9.071, 6.394, 5.949], [5.181, 4.998, 10.424], [6.655, 3.717, 12.143], [9.815, 1.931, 7.682], [0.899, 1.515, 5.582], [3.084, 10.422, 12.807], [9.45, 4.824, 8.012], [9.256, 0.728, 8.621], [8.181, 7.773, 8.109], [7.981, 8.925, 5.743], [4.15, 4.483, 12.812], [7.762, 1.344, 12.423], [8.751, 1.072, 5.466], [2.88, 8.899, 16.884], [6.5, 7.886, 10.411], [1.229, 3.05, 10.273], [5.319, 9.064, 20.395], [7.076, 9.182, 24.105], [6.721, 5.219, 17.046], [8.826, 6.598, 23.006], [5.324, 1.346, 23.004], [3.473, 3.399, 16.471], [5.324, 6.596, 23.008], [5.312, 3.754, 20.514], [7.025, 4.85, 20.441], [3.91, 8.547, 15.692], [8.834, 2.381, 18.895], [7.189, 6.218, 18.949], [1.823, 10.477, 24.475], [8.785, 9.044, 20.799], [0.079, 5.189, 22.527], [1.915, 9.06, 20.494], [0.076, 9.185, 24.106], [1.824, 6.596, 23.011], [0.072, 10.439, 22.522], [1.728, 1.064, 20.872], [7.272, 8.786, 18.713], [3.573, 10.434, 22.52], [0.075, 3.933, 24.108], [7.076, 2.459, 22.716], [1.823, 2.783, 24.532], [5.371, 6.318, 20.817], [1.732, 7.551, 19.129], [6.958, 3.713, 18.507], [9.246, 2.696, 16.948], [8.826, 8.034, 24.533], [3.556, 6.413, 19.0], [5.324, 10.475, 24.477], [8.851, 7.642, 19.381], [0.076, 7.715, 22.716], [4.937, 2.0, 16.974], [5.185, 1.683, 12.984], [8.823, 10.475, 24.481], [3.599, 10.205, 20.392], [8.826, 1.347, 23.006], [3.575, 9.182, 24.104], [0.059, 10.242, 20.404], [1.825, 8.036, 24.534], [5.38, 1.039, 20.824], [8.87, 6.303, 20.914], [7.077, 10.432, 22.52], [3.574, 7.709, 22.719], [3.615, 8.908, 18.432], [10.478, 8.763, 18.951], [8.401, 5.775, 16.264], [7.108, 10.244, 20.356], [0.074, 2.467, 22.713], [1.822, 2.378, 19.173], [0.014, 6.234, 18.832], [7.076, 7.709, 22.717], [8.822, 5.225, 24.478], [3.606, 4.947, 20.38], [0.072, 1.053, 18.8], [8.861, 1.065, 20.788], [5.325, 2.783, 24.53], [3.571, 5.182, 22.524], [0.07, 4.935, 20.458], [8.732, 3.776, 20.483], [7.072, 5.183, 22.522], [3.574, 2.46, 22.717], [5.323, 5.224, 24.48], [3.574, 3.931, 24.108], [8.826, 2.784, 24.534], [1.822, 1.348, 23.002], [5.775, 7.005, 17.05], [5.325, 8.034, 24.531], [7.075, 3.931, 24.106], [1.825, 5.226, 24.487], [0.246, 0.837, 16.231], [3.771, 6.357, 14.801], [9.542, 9.613, 16.107], [0.095, 4.703, 16.774], [7.718, 8.499, 15.974], [1.735, 6.315, 20.846], [2.315, 4.999, 15.92], [3.016, 2.302, 14.835], [6.114, 6.236, 12.577], [10.182, 7.277, 12.537], [3.504, 1.137, 19.046], [7.131, 1.123, 18.854], [1.815, 7.695, 17.096], [5.321, 2.238, 18.947], [0.104, 3.644, 18.916], [5.349, 7.538, 19.004], [4.586, 0.339, 15.093], [2.336, 10.366, 16.557], [6.542, 10.006, 15.156], [2.982, 2.414, 12.701], [3.584, 3.679, 18.645]]}, "structure_after_r2SCAN": {"cell_angstrom": [10.5, 10.5, 30.0], "elements": "Si O Si Si Si O O O O Si O O Si O O O O O Si O O Si O O Si Si O Si O Si O O O O Si O O Si O Si O O O Si Si O Si Si Si O Si O O O Si O O O O O O O O Si O O O O O Si O O O Hf Hf Hf Hf Hf Hf O Hf O Hf O O O O O Hf Hf O O O O Hf O O O Hf O O O O O Hf O O O O Hf Hf Hf Hf O O O O O O O O Hf O Hf O O O Hf O O O O Hf O O O O Hf O Hf O O Hf O La La O La La O O O O O O O O Zr O Zr La O O La O", "tags": "111101100011101111100011001001100010010001111001001111000110010000110111121221211111212122211222211112121211212212112211112112211122112222221222111111111111111111111", "positions_angstrom": [[9.2, 8.39, 12.04], [9.646, 9.952, 12.283], [6.277, 7.68, 12.009], [2.315, 7.334, 9.788], [8.864, 7.868, 6.624], [10.307, 2.026, 12.145], [1.424, 6.266, 10.632], [5.533, 2.681, 6.962], [7.373, 4.471, 6.322], [2.384, 2.802, 9.177], [4.807, 3.921, 15.931], [9.235, 3.755, 10.486], [5.422, 4.76, 12.024], [10.433, 10.126, 8.853], [4.608, 10.049, 10.589], [8.885, 1.063, 10.143], [9.058, 8.259, 10.434], [3.38, 1.793, 10.008], [7.899, 7.464, 9.653], [9.747, 3.645, 5.673], [7.304, 3.575, 8.766], [9.928, 2.061, 6.053], [1.422, 1.834, 17.095], [7.704, 8.15, 12.694], [4.35, 5.27, 9.082], [6.373, 3.944, 7.472], [2.656, 8.469, 10.87], [0.784, 9.171, 7.84], [3.167, 4.187, 8.962], [0.995, 6.203, 12.234], [0.497, 4.588, 12.311], [6.188, 0.344, 5.943], [8.029, 0.079, 7.788], [1.421, 7.861, 8.526], [0.043, 3.42, 11.305], [2.064, 2.247, 7.714], [4.922, 0.519, 8.296], [6.363, 2.032, 12.062], [10.311, 8.581, 6.704], [8.949, 4.845, 6.454], [3.718, 6.763, 9.161], [2.108, 6.465, 13.298], [1.679, 2.998, 20.58], [8.508, 4.509, 9.297], [4.777, 0.921, 9.837], [1.906, 10.106, 7.157], [2.13, 1.106, 6.581], [9.147, 0.91, 11.744], [5.07, 1.144, 6.796], [5.334, 5.141, 7.813], [3.734, 9.319, 11.73], [4.932, 8.454, 12.484], [5.996, 1.748, 10.469], [7.99, 5.883, 9.914], [7.746, 10.481, 6.183], [3.649, 1.097, 5.997], [9.071, 6.394, 5.949], [5.158, 4.956, 10.429], [6.594, 3.639, 12.17], [9.815, 1.931, 7.682], [0.899, 1.515, 5.582], [3.018, 10.29, 12.749], [9.45, 4.824, 8.012], [9.256, 0.728, 8.621], [8.181, 7.773, 8.109], [7.981, 8.925, 5.743], [4.098, 4.35, 12.816], [7.763, 1.297, 12.442], [8.751, 1.072, 5.466], [2.996, 8.336, 16.88], [6.492, 7.846, 10.388], [1.2, 3.017, 10.237], [5.175, 8.22, 20.468], [6.894, 8.34, 24.027], [6.454, 4.412, 16.995], [8.644, 5.756, 22.928], [5.142, 0.504, 22.925], [3.192, 2.702, 16.478], [5.142, 5.754, 22.929], [5.106, 2.949, 20.432], [6.83, 4.04, 20.363], [4.068, 8.083, 15.683], [8.614, 1.524, 18.896], [7.002, 5.412, 18.859], [1.641, 9.635, 24.396], [8.616, 8.206, 20.682], [-0.103, 4.348, 22.448], [1.797, 8.218, 20.302], [-0.107, 8.343, 24.028], [1.642, 5.754, 22.932], [-0.11, 9.597, 22.443], [1.546, 0.214, 20.802], [7.044, 7.98, 18.661], [3.391, 9.592, 22.441], [-0.107, 3.091, 24.029], [6.894, 1.617, 22.637], [1.64, 1.941, 24.453], [5.193, 5.491, 20.75], [1.524, 6.699, 18.977], [6.774, 2.906, 18.445], [9.023, 1.7, 16.93], [8.644, 7.192, 24.455], [3.386, 5.666, 18.942], [5.142, 9.633, 24.398], [8.664, 6.835, 19.245], [-0.106, 6.873, 22.637], [4.713, 1.319, 16.918], [5.158, 1.517, 12.957], [8.641, 9.634, 24.402], [3.466, 9.402, 20.316], [8.644, 0.505, 22.927], [3.393, 8.34, 24.026], [-0.092, 9.377, 20.338], [1.643, 7.194, 24.456], [5.199, 0.223, 20.753], [8.703, 5.505, 20.799], [6.895, 9.59, 22.442], [3.392, 6.867, 22.64], [3.753, 8.301, 18.372], [10.323, 7.931, 18.855], [8.118, 4.809, 16.152], [6.915, 9.41, 20.3], [-0.108, 1.625, 22.634], [1.612, 1.56, 19.122], [-0.15, 5.402, 18.685], [6.894, 6.867, 22.638], [8.64, 4.383, 24.399], [3.392, 4.16, 20.306], [-0.116, 0.198, 18.775], [8.679, 0.226, 20.715], [5.143, 1.941, 24.452], [3.389, 4.34, 22.446], [-0.132, 4.122, 20.374], [8.52, 2.956, 20.451], [6.89, 4.341, 22.444], [3.392, 1.618, 22.638], [5.141, 4.382, 24.402], [3.391, 3.089, 24.029], [8.644, 1.942, 24.455], [1.64, 0.506, 22.924], [5.541, 6.224, 16.994], [5.143, 7.192, 24.452], [6.893, 3.089, 24.027], [1.643, 4.384, 24.408], [-0.039, -0.231, 16.349], [3.467, 5.808, 15.066], [9.255, 8.484, 16.273], [-0.238, 3.73, 16.674], [7.233, 7.845, 15.86], [1.538, 5.504, 20.738], [1.969, 4.257, 15.893], [2.892, 1.738, 14.758], [6.06, 6.17, 12.559], [10.225, 7.24, 12.506], [3.321, 0.384, 19.013], [6.905, 0.302, 18.805], [2.01, 7.03, 16.992], [5.125, 1.454, 18.89], [-0.14, 2.789, 18.876], [5.203, 6.766, 18.997], [4.538, -0.119, 14.93], [2.227, 9.689, 16.55], [6.57, 9.667, 15.09], [2.923, 2.245, 12.718], [3.326, 2.922, 18.606]]}, "run_times": ["melt and quench of 2 cells with the learned potential PET-MAD, 64 runs (165 atoms): 2,070 to 5,464 s each on 4 vCPUs (AMD EPYC, Intel Xeon).", "r²SCAN relaxation, 128 runs (165 atoms): 116 to 907 s each on 16 vCPUs (AMD EPYC, Intel Xeon).", "HSE06 single point, 4 runs (165 atoms): 551 to 879 s each on 16 vCPUs (AMD EPYC, Intel Xeon)."]}